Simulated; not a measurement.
{"formula": "CoRhSe4", "space_group": "P2/m", "property": "Bader charges", "method": {"name": "r²SCAN+rVV10, with Bader's analysis of the density", "program": "our DFT code", "known_error": "In our tests on over 100 crystals, our DFT code's and VASP's mean charges of an element differed by 0.01 e in the median, and by about 0.3 e at most, in perchlorates, where our DFT code's match a calculation with all the electrons."}, "notes": ["A Bader charge is not an oxidation state: in a salt it's usually smaller, and in an alloy it also counts how the atoms share the space.", "Our own script averages the atoms' charges, and gives any maximum of the density on a bond between two like atoms of a non-metal or metalloid to those atoms.", "Electrons between the atoms, as in an electride, count as an atom's unless the density has a maximum there."], "values": {"mean_charges_e": {"Co": 0.53, "Rh": 0.29, "Se": -0.21}, "mean_basin_volumes_Å3": {"Co": 10.2, "Rh": 15.2, "Se": 21.4}}, "structure": {"cell": {"a": 5.082, "b": 3.536, "c": 6.183, "beta": 90.04}, "sites": [["Co", "1a", 0, 0, 0], ["Rh", "1f", 0, 0.5, 0.5], ["Se", "2m", 0.2577, 0, 0.3194], ["Se", "2n", 0.2454, 0.5, 0.844]], "relaxed_in": "r²SCAN+rVV10", "starting_structure": "a calculated one from the Alexandria database"}, "ground_state": {"method": "r²SCAN+rVV10", "program": "our DFT code", "energy_above_hull_meV_per_atom": 74, "magnetic_order": "none"}, "notes_on_the_results": {"notes": ["The remaining notes are on the crystal's structure and ground state.", "Another structure of this formula, one built by analogy with a form of CoRhS₄, in space group P2_1/c, lies 74 meV per atom below the crystal."]}, "run_times": {"this_property": ["Our DFT code, r²SCAN+rVV10 single point with Bader charges (6 atoms, 768 k-points): 13 s on 16 vCPUs (AMD EPYC)."]}}